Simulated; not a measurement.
{"formula": "AmB2O4Cl", "space_group": "P-1", "property": "magnetic ground state among collinear orders", "method": {"name": "r²SCAN", "program": "dft", "known_error": "On compounds of Ce, Yb and the actinides in our tests, it told rightly whether a magnet has a net moment or is an antiferromagnet in 29 of 41, and gave moments to 30 of 43 that have no magnetic order."}, "notes": ["The moments are spins alone, and a site's is that within a sphere whose radius is about 0.4 of its atom's shortest bond.", "The values with spin–orbit coupling rest on a further run, with no atom moved and the spins started along c. All the others leave it out.", "Nearly all the compounds of Am from which the hull is built are copies of like elements' compounds, so a missing competing phase is likelier than usual.", "A partly filled 5f shell has several states in r²SCAN, and a calculation can end in one that is up to 0.1 eV per atom above the lowest, with another gap and another ranking of the magnetic orders. In our tests against measurement, r²SCAN bound trivalent americium too weakly, by about 0.8 eV for each Am atom, and tetravalent by 0.4. So it can make americium divalent where it really isn't.", "The moments on americium are the spins alone, without the orbital moment. In trivalent americium, the usual kind, the orbital moment cancels the spin, so americium may really have no moment.", "r²SCAN puts the filled 5f levels of americium too high and the empty ones too low, so the real gap may be much wider than r²SCAN's, as it was by 1.5 to 2 eV in our tests of three dioxides.", "With spin–orbit coupling a gap in r²SCAN is usually too narrow, so it needn't be nearer the real one than the gap without."], "caution": "Some of these results are doubtful; see the notes after them.", "structure": {"cell": {"a": 4.189, "b": 6.533, "c": 8.037, "alpha": 82.52, "beta": 87.98, "gamma": 71.72}, "sites": [["Am", "2i", 0.2108, 0.0369, 0.2204], ["B", "2i", 0.1733, 0.3457, 0.8515], ["B", "2i", 0.431, 0.4388, 0.1967], ["O", "2i", 0.093, 0.4646, 0.1737], ["O", "2i", 0.169, 0.1473, 0.9185], ["O", "2i", 0.369, 0.7648, 0.7843], ["O", "2i", 0.4886, 0.3697, 0.8163], ["Cl", "2i", 0.1366, 0.2037, 0.5422]], "relaxed_in": "r²SCAN", "starting_structure": "a guess, made by putting other elements into another crystal's structure, with its cell estimated from like compounds, by learned potentials and a fit to DFT's volumes"}, "values": {"magnetic_order": "ferromagnetic", "kind_of_order_is_decided_in_this_method": false, "net_moment_μB_per_formula_unit": 6.0, "magnetisation_T": 0.68, "site_moments_μB": {"Am": 5.49}, "with_spin_orbit": {"sizes_of_spin_moments_μB": {"Am": 5.3}, "net_spin_moment_μB_per_formula_unit": 5.82}, "without_it_on_the_same_k_points": {"sizes_of_spin_moments_μB": {"Am": 5.49}, "net_spin_moment_μB_per_formula_unit": 6.0}, "list_of_orders": [{"order": "parallel spins", "energy_meV_per_magnetic_atom": 0}, {"order": "spins opposed in none of the Am–Am pairs at 4.16 Å, none at 4.79 Å and all at 6.36 Å", "energy_meV_per_magnetic_atom": 0.3}, {"order": "spins opposed in all of the Am–Am pairs at 4.16 Å, none at 4.79 Å and all at 6.36 Å", "energy_meV_per_magnetic_atom": 0.4}, {"order": "spins opposed in all of the Am–Am pairs at 4.16 Å, none at 4.79 Å and none at 6.36 Å", "energy_meV_per_magnetic_atom": 0.6}]}, "ground_state": {"method": "r²SCAN", "program": "dft", "energy_above_hull_meV_per_atom": 16}, "notes_on_the_results": {"notes": ["By their coarse meshes of k-points, the list's energies can be several meV off.", "The lowest orders that were compared lie within 1 meV per magnetic atom of each other, so in this method the crystal would order only below about 10 K, if at all, unless other pairs of spins couple more strongly.", "The magnetic order is undecided, since the lowest states are too close to rank with confidence. One of them has opposed spins and no net moment, and the values are for another.", "This is the lowest state found from 16 collinear starts. The list's distances and energies, per Am, are from rougher runs with fewer k-points, on the structure relaxed from parallel spins. With the full k-points, and relaxed only where that promised a gain, the best other state lies 0.3 meV per Am higher. In the rougher runs, an opposed order at +2.4 meV per Am has a gap in r²SCAN that is 0.11 eV wider than parallel spins'. The list leaves out further states, from +0.8 up."]}}